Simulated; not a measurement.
{"formula": "Fe", "space_group": "P6_3/mmc", "property": "phonon-limited electrical resistivity", "method": {"name": "An attempt at harmonic phonons and their coupling to the electrons by linear response in r²SCAN, without spin–orbit coupling, and then at the Boltzmann equation, whose result our own script scales to the converged plasma energy", "program": "dft", "known_error": "In our tests it gave 0.8 to 1.4 times the measured resistivities of 15 elements, and over twice that of Cd."}, "notes": ["Spin fluctuations are left out, and if they are strong here they would add to the resistivity.", "The remaining notes are on the crystal's structure and ground state.", "r²SCAN can give a metal moments that are too large, or that the real one lacks, and can choose the wrong order."], "caution": "Some of these results are doubtful; see the notes after them.", "structure": {"cell": {"a": 2.531, "c": 4.39}, "sites": [["Fe", "2c", "1/3", "2/3", 0.25]], "relaxed_in": "r²SCAN", "starting_structure": "a calculated one from the Materials Project"}, "values": {"resistivity_300K_microohm_cm": null}, "ground_state": {"method": "r²SCAN", "program": "dft", "energy_above_hull_meV_per_atom": 168, "magnetic_order": "ferromagnetic"}, "notes_on_the_results": {"notes": ["No value is given. The ground state has moments, which a run in PBEsol didn't keep, and this calculation is of the crystal without them.", "r²SCAN relaxes it to a rather different crystal. The run's numbers follow all the same. They may be far off.", "The DFT code relaxed the crystal again in r²SCAN, where its volume is 19.0% smaller and its cell's proportions change by 10%. Linear response gave its harmonic phonons and their coupling to the electrons, on a mesh that stands for a supercell 12 Å wide. The electrons' smearing of 0.4 eV, with which the phonons were calculated, can hide a weak charge-density wave. For the sums over the Fermi surface, the phonons and their coupling were interpolated onto a much denser mesh.", "By the Boltzmann equation, phonons give a perfect crystal 9.38 μΩ cm at 300 K, as the inverse of its mean conductivity. It is 10.6 in the plane of a and b, and 7.60 along c.", "Carriers, in r²SCAN: a plasma energy of 7.00 eV, 1.14 states per eV per atom at the Fermi level, and a root mean square speed of 0.40 × 10⁶ m/s. The plasma energy is a root mean square over directions. It is 6.62 in the plane of a and b, and 7.71 along c.", "Scattering: λ = 0.40, and λ_tr = 0.45 with each collision counted by how much it turns the current. Half of λ_tr comes from phonons under 32.3 meV. The lifetime, by Drude's formula, is 10.6 fs.", "In μΩ cm, the resistivity is 1207 λ_tr over the square of the plasma energy in eV, times 0.88 for how fully 300 K excites the phonons, and times 0.97 for the rest: the current favours the states that scatter least, and the bands change within kT of the Fermi level. With only the temperature and the phonons' excitation changed, as in Ziman's formula, it rises by 0.418% per K at 300 K, and falls to 0.58 μΩ cm at 77 K, where that formula errs high. Half of the resistivity at 77 K comes from phonons under 28.2 meV.", "The mean free path, weighted by the current, is 5.03 nm. A square wire 8 nm wide along c, the best of three directions at right angles, would have 10.3 μΩ cm, if its walls scatter every electron diffusely. Wires in other directions may differ: in our two tests on cubic metals, they gave up to 7% more in NiAl, and about twice as much in ReO₃.", "By Drude's formula, the resistivity is scaled from the plasma energy on the Fermi surface's mesh to the converged one. The mean free path isn't scaled, and its change with the mesh isn't given. With an eighth of the points on the mesh for the Fermi surface, the resistivity comes out within 1%, and the wire's differs by 2%. The full mesh's density of states is within 3% of the converged one. The phonons' own mesh wasn't refined. The phonons were calculated directly at none of the wavevectors that would double the primitive cell, so an instability there could be missed.", "The remaining notes are on the crystal's structure and ground state.", "Another structure of this formula, a measured one (COD 9006587) in space group Im-3m, lies 168 meV per atom below the crystal."]}, "run_times": {"this_property": ["r²SCAN single point (2 atoms, 486 k-points): 4 s on 4 vCPUs (AMD EPYC).", "r²SCAN relaxation, 3 runs (2 atoms): from 10 s (4,800 k-points, 7 steps) to 14 s (5,200 k-points, 4 steps) on 4 vCPUs (AMD EPYC), summing to 37 s.", "r²SCAN DFPT electron–phonon coupling with its ground state, Boltzmann resistivity and Eliashberg equations (2 atoms, 2,025 k-points, 75-point q-mesh, 75,000-point fine k- and q-mesh): 71 min on 16 vCPUs (AMD EPYC).", "Together these used 19 vCPU-hours."]}}